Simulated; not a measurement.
{"what": "the Ti 2p XPS line, atom by atom", "series": ["the Ti 2p line in this stack, by the atom's bonds and depth, with typical atoms of the commonest and the most unlike bondings", "the Ti 2p line of Ti in each bonding at an interface, from that of the Ti3AlC electrode there, by the stack"], "stack": "amorphous HfO₂ between Ti₃AlC(001) electrodes", "model": "The clean cell has 285 atoms and an area of 139 Å², with sides of 11.8 and 11.8 Å. It repeats the electrode and the oxide with no vacuum, so it's a shorted capacitor with two interfaces, whose outer planes of metal are 18.5 Å apart. The electrode is 5 atomic planes of cubic antiperovskite Ti₃AlC(001), ending in its planes of Ti and Al, as a stand-in for TiAlC. It has r²SCAN's lattice. The oxide has its exact formula, with no further oxygen for the electrode. So thin a glass lies partly in layers along the electrodes. The learned potential PET-MAD melted the oxide and cooled it over 19 ps to its bulk's density, with springs that kept the electrode whole and the layers from mixing. r²SCAN took the lowest of 3 such stacks, tried 14 local disturbances on it (none of the last round lowered it by over 0.06 eV), and relaxed its atoms and period. It is one model, and a real interface has many structures. A barrier comes from a straight line through the oxide's inner potentials, extended towards the metal, though in a glass they can bend. ", "method": "XPS binding energies by ΔSCF in VASP 6.6.1, with plane waves to 420 eV and PAW potentials, in the meta-GGA r²SCAN, the meta-GGA LAK and the GGA PBEsol, each self-consistent. A binding energy is the total energy with one core electron taken from one atom, less the ground state's, with the atoms held. The valence electrons relax about the hole. The hole is spherical and has no spin, and the other core electrons are frozen, so there are no multiplets, spin–orbit splittings, satellites or widths. The structures were relaxed beforehand in our DFT code's r²SCAN. The runs have the one k-point (¼, ¼, 0), 0.2 eV of Gaussian smearing and no spin. The electron goes to the Fermi level, so the cell stays neutral. The hole's periodic images are removed by this study's own model of a Gaussian charge between grounded plates, with the oxide's calculated optical permittivity. The metal's electrons screen the hole, partly on its own atom, whose gain is counted in the bands within about 1 eV of the Fermi level. Holes are made only in the metal and within about 5.5 Å of it, since in so small a cell a further one and its images can pull the oxide's conduction band down to the Fermi level. The PAW files are Al_GW, C, Hf_sv_GW, O and Ti_sv. Where mixing didn't settle, a run went on by direct minimisation, and any error from FEXCP is that first try's.", "known_errors": "Against measurements, this study's HSE06 values (r²SCAN's at metals) were off on average by 0.32 eV (28.4%) in 55 shifts of atoms at interfaces or defects (with the right sign in 50 of the 51 of 0.3 eV or more), 0.33 eV (12.1%) in 16 shifts between layers (with the right sign in 16 of the 16 of 0.3 eV or more) and 0.42 eV (42% of a typical shift of 1 eV) in 38 lines counted from another element's or from a metal's Fermi level. Our marks are 25% with nine right signs in ten for each of the first two groups, and 0.5 eV for the third. By those, the first misses. Without GeO₂'s values, whose miss led us to change Ge's PAW file, the first group was 0.29 eV (26.6%) off, and the first misses. 49 more measured values have no calculated one. A measured peak's assignment to a bonding is itself often inferred, and some were measured on another shell, as Ga's and Ge's 3d. As a test of the frozen core, HSE06's shifts between gas molecules were set against all-electron ΔSCF in PySCF: Ti 2p was, in one shift, 0.29 eV (7%) too large. The oxide's binding energies include this model's interface dipole, and are probably too high: against 18 measurements, such stacks' barriers for electrons in our DFT code's HSE06 were 0.8 eV off on average (25%) with oxidised interfaces and 1.3 eV (42%) with stoichiometric ones, mostly too low. In r²SCAN, in two stacks on Ru, a 4 × 4 mesh of k-points lowered the metal's line by 0.12 to 0.13 eV, which can be most of a metal atom's shift, and six of the oxide's by up to 0.06 eV (6% of a shift of 1 eV). In four stacks, twice the area moved eight of the oxide's lines by −0.07 to +0.12 eV. It raised most those whose hole draws part of an electron into the oxide, as happens where the barrier is low. ", "notes": ["With spin, our DFT code's r²SCAN gives some of the clean stack's atoms moments of up to 0.6 μB, which these runs lack."], "conventions": "A shift is positive where the binding energy is higher, and counts from a layer's mean line in the clean stack: Ti 2p from that of the electrode. A mean line is that of the layer's regular inner atoms, with their mean initial state and the mean screening of up to three of them. In the oxide they are those 3 to 5.5 Å from the metal, which screens them more than it would a thick film, and so unevenly that this zero is uncertain by a few tenths of an eV. A shift's initial-state part is that of the core's Kohn–Sham level in the ground state, and its final-state part is the rest, which comes from how the hole is screened. Each binding energy is calculated as a difference from the same line in a gas, and put on an absolute scale by the measured Ti 2p₃/₂ at 465.4 eV in TiCl₄ (as given in Kahk, Faraday Discuss., 236, 364, 2022). A shift uses no measured value. Bader charges are our DFT code's, in r²SCAN, without the hole. Atoms keep their numbers in the clean stack. A depth counts from the plane that divides two layers, which an interface's own atoms can lie on either side of.", "mean_lines": [{"line": "Ti 2p", "layer": "electrode", "inner_atoms": 17, "of_which_a_hole_counts_in_the_mean": 1, "shift_eV": "the zero", "Ti 2p₃/₂ binding energy from the Fermi level, eV": {"r²SCAN": 454.23, "LAK": 454.17, "PBEsol": 454.62}, "standard_deviation_of_their_initial_state_shifts_in_PBEsol_eV": 0.08}], "atoms_with_a_hole": [{"atom": "Ti92", "place": "in the electrode's outer plane at interface 1", "bonds_angstrom": {"O254": 1.95, "C76": 2.057, "Al93": 2.793, "Al91": 2.91, "Al83": 2.925, "Al96": 3.042}, "bader_charge": 1.22, "Ti 2p shift, eV": {"r²SCAN": 0.32, "LAK": 0.33, "PBEsol": 0.29}, "parts_of_PBEsol's_shift_eV": {"initial_state": 0.44, "final_state": -0.15}, "Ti 2p₃/₂ binding energy from the Fermi level, eV": {"r²SCAN": 454.54, "LAK": 454.5, "PBEsol": 454.91}}, {"atom": "Ti95", "place": "in the electrode's outer plane at interface 1", "bonds_angstrom": {"C80": 2.065, "O215": 2.422, "Al93": 2.645, "Hf142": 2.84, "Al94": 2.85}, "bader_charge": 0.93, "Ti 2p shift, eV": {"r²SCAN": -0.24, "LAK": -0.27, "PBEsol": -0.2}, "parts_of_PBEsol's_shift_eV": {"initial_state": -0.12, "final_state": -0.08}, "Ti 2p₃/₂ binding energy from the Fermi level, eV": {"r²SCAN": 453.99, "LAK": 453.9, "PBEsol": 454.42}}, {"atom": "Ti86", "place": "in the electrode's outer plane at interface 1", "bonds_angstrom": {"O218": 2.019, "C66": 2.136, "O140": 2.54, "Al93": 2.756, "Al94": 3.039, "Al85": 3.123}, "bader_charge": 1.38, "Ti 2p shift, eV": {"r²SCAN": 0.66, "LAK": 0.68, "PBEsol": 0.62}, "parts_of_PBEsol's_shift_eV": {"initial_state": 0.86, "final_state": -0.24}, "Ti 2p₃/₂ binding energy from the Fermi level, eV": {"r²SCAN": 454.88, "LAK": 454.85, "PBEsol": 455.24}}, {"atom": "Ti8", "place": "in the electrode's outer plane at interface 2", "bonds_angstrom": {"O166": 1.992, "C30": 2.1, "Al14": 2.748, "Al9": 2.859, "Al5": 3.114}, "bader_charge": 1.31, "Ti 2p shift, eV": {"r²SCAN": 0.53, "LAK": 0.57, "PBEsol": 0.48}, "parts_of_PBEsol's_shift_eV": {"initial_state": 0.68, "final_state": -0.2}, "Ti 2p₃/₂ binding energy from the Fermi level, eV": {"r²SCAN": 454.76, "LAK": 454.74, "PBEsol": 455.1}}, {"atom": "Ti12", "place": "in the electrode's outer plane at interface 2", "bonds_angstrom": {"O233": 1.99, "C36": 2.076, "Al13": 2.969, "Hf231": 2.988, "Al16": 3.1, "Hf121": 3.164, "Al11": 3.184}, "bader_charge": 1.15, "Ti 2p shift, eV": {"r²SCAN": 0.19, "LAK": 0.15, "PBEsol": 0.23}, "parts_of_PBEsol's_shift_eV": {"initial_state": 0.37, "final_state": -0.14}, "Ti 2p₃/₂ binding energy from the Fermi level, eV": {"r²SCAN": 454.42, "LAK": 454.32, "PBEsol": 454.85}}, {"atom": "Ti15", "place": "in the electrode's outer plane at interface 2", "bonds_angstrom": {"O192": 2.002, "C40": 2.091, "Al14": 2.742, "Al13": 2.742, "Al7": 3.006, "Al16": 3.046}, "bader_charge": 1.12, "Ti 2p shift, eV": {"r²SCAN": -0.04, "LAK": -0.03, "PBEsol": -0.02}, "parts_of_PBEsol's_shift_eV": {"initial_state": 0.1, "final_state": -0.12}, "Ti 2p₃/₂ binding energy from the Fermi level, eV": {"r²SCAN": 454.19, "LAK": 454.14, "PBEsol": 454.6}}, {"atom": "Ti17", "place": "2.2 Å into the electrode from the electrode's outer plane at interface 2", "bonds_angstrom": {"C18": 2.08, "C36": 2.08, "Al53": 2.821, "Al43": 2.845, "Al13": 3.121}, "bader_charge": 1.17, "Ti 2p shift, eV": {"r²SCAN": -0.19, "LAK": -0.2, "PBEsol": -0.16}, "parts_of_PBEsol's_shift_eV": {"initial_state": -0.17, "final_state": 0.01}, "Ti 2p₃/₂ binding energy from the Fermi level, eV": {"r²SCAN": 454.04, "LAK": 453.97, "PBEsol": 454.46}}, {"atom": "Ti52", "place": "4.1 Å into the electrode from the electrode's outer plane at interface 2", "bonds_angstrom": {"C76": 2.042, "C36": 2.085, "Al56": 2.793, "Al51": 2.891, "Al43": 3.018, "Al53": 3.101}, "bader_charge": 1.26, "Ti 2p shift, eV": {"r²SCAN": 0.03, "LAK": 0.03, "PBEsol": 0.03}, "parts_of_PBEsol's_shift_eV": {"initial_state": 0.03, "final_state": 0.0}, "Ti 2p₃/₂ binding energy from the Fermi level, eV": {"r²SCAN": 454.26, "LAK": 454.2, "PBEsol": 454.65}}], "agreement_of_the_functionals_on_those_shifts": {"margin": 0.1, "all methods": {"on_each_atom's_sign": {"agree": 6, "disagree": 0, "too_close_to_tell": 2}, "on_each_pair's_order": {"agree": 25, "disagree": 0, "too_close_to_tell": 3}}, "LAK against r²SCAN": {"on_each_atom's_sign": {"agree": 6, "disagree": 0, "too_close_to_tell": 2}, "on_each_pair's_order": {"agree": 26, "disagree": 0, "too_close_to_tell": 2}, "mean_difference": 0.0, "mean_absolute_difference_as_percent_of_the_mean_size": 7.3, "mean_absolute_difference_in_changes_between_atoms_as_percent_of_their_mean_size": 7.9}, "PBEsol against r²SCAN": {"on_each_atom's_sign": {"agree": 6, "disagree": 0, "too_close_to_tell": 2}, "on_each_pair's_order": {"agree": 25, "disagree": 0, "too_close_to_tell": 3}, "mean_difference": 0.00125, "mean_absolute_difference_as_percent_of_the_mean_size": 11.4, "mean_absolute_difference_in_changes_between_atoms_as_percent_of_their_mean_size": 11.0}}, "PBEsol's initial-state shifts of all the Ti atoms, with no hole": [{"layer": "electrode", "bonded_to": "four Al and two C", "atoms": 39, "mean_eV": 0.04, "range_eV": [-0.11, 0.19]}, {"layer": "electrode", "bonded_to": "four Al, one C and one O", "atoms": 8, "mean_eV": 0.41, "range_eV": [0.1, 0.66]}, {"layer": "electrode", "bonded_to": "three Al and two C", "atoms": 1, "mean_eV": -0.17}, {"layer": "electrode", "bonded_to": "three Al, two Hf, one C and one O", "atoms": 1, "mean_eV": 0.37}, {"layer": "electrode", "bonded_to": "three Al, one C and one O", "atoms": 3, "mean_eV": 0.42, "range_eV": [0.2, 0.68]}, {"layer": "electrode", "bonded_to": "three Al, two O and one C", "atoms": 3, "mean_eV": 0.83, "range_eV": [0.74, 0.9]}, {"layer": "electrode", "bonded_to": "two Al, one C, one Hf and one O", "atoms": 1, "mean_eV": -0.12}], "median minutes for one hole on 32 CPUs, with each functional starting from the last one's orbitals": {"PBEsol": 21.5, "r²SCAN": 17.0, "LAK": 13.0}, "run_times": ["single points of the ground state in VASP, in PBEsol, then r²SCAN, then LAK (285 atoms): 4,732 s on 32 vCPUs (AMD EPYC).", "single points with a core hole in VASP, in PBEsol, then r²SCAN, then LAK, 8 runs (285 atoms): 2,383 to 4,336 s each on 32 vCPUs (AMD EPYC, Intel Xeon)."]}